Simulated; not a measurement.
{"formula": "WMn3B4", "space_group": "Pm", "property": "plasma frequency and Fermi velocity", "method": {"name": "r²SCAN", "program": "The DFT code and BoltzTraP2 26.3.1", "known_error": "In our tests on 28 metals, its plasma frequencies missed the measured ones by 13% in the median and were mostly too high, most of all in the magnets Fe and FeSn, at 1.7 and 2.6 times the measured."}, "notes": ["BoltzTraP2 interpolated the bands from 1958 irreducible k-points. The sums over the Fermi surface are at 300 K, without spin–orbit coupling. The plasma frequency is Drude's, unscreened. All electrons are taken to have one mean free path λ, which isn't calculated. Correlations that make electrons heavier are left out.", "These are the figures of the magnetic order that is given, and can change much with that order.", "The remaining notes are on the crystal's structure and ground state.", "r²SCAN can give a metal moments that are too large, or that the real one lacks, and can choose the wrong order."], "values": {"plasma_frequency_eV": 2.72, "rms_fermi_velocity_1e5_m_per_s": 3.36, "resistivity_times_mean_free_path_1e-16_ohm_m2": 23.7, "lowest_plasma_frequency_eV": 2.59, "highest_plasma_frequency_eV": 2.89, "resistivity_times_mean_free_path_along_best_axis_1e-16_ohm_m2": 20.7, "resistivity_times_mean_free_path_along_worst_axis_1e-16_ohm_m2": 27.1, "spin_polarisation_of_current_percent": -11}, "structure": {"cell": {"a": 4.282, "b": 2.997, "c": 5.645, "beta": 90.34}, "sites": [["W", "1a", 0, 0, 0], ["Mn", "1a", 0.2521, 0, 0.4985], ["Mn", "1b", 0.4949, 0.5, 0.1523], ["Mn", "1b", 0.7514, 0.5, 0.6476], ["B", "1a", 0.4946, 0, 0.852], ["B", "1a", 0.7574, 0, 0.3655], ["B", "1b", 0.2789, 0.5, 0.7826], ["B", "1b", 0.9787, 0.5, 0.3024]], "relaxed_in": "r²SCAN", "starting_structure": "a calculated one from the Materials Project"}, "ground_state": {"method": "r²SCAN", "program": "dft", "energy_above_hull_meV_per_atom": 16, "magnetic_order": "ferromagnetic"}, "notes_on_the_results": {"notes": ["The plasma frequency is 2.89 eV along c, 2.66 along b and 2.59 along a, with a root mean square of 2.72.", "The resistivity times λ is 20.7 × 10⁻¹⁶ Ω m² along c, 24.2 along b and 27.1 along a, with a harmonic mean of 23.7.", "The mean plasma frequency is 1.81 eV for the majority spin and 2.03 eV for the minority spin, which add in squares. In these sums the two spins have 0.13 and 0.10 states per eV and atom, with root-mean-square velocities of 3.01 and 3.74 × 10⁵ m/s. With one relaxation time, the current's spin polarisation is 11%, in favour of the minority spin."]}, "run_times": {"this_property": ["r²SCAN single point with band energies, 7 runs (8 atoms, 1,152 k-points, spin-polarised): from 25 s (bands at 276 k-points) to 31 s (bands at 652 k-points) on 16 vCPUs (AMD EPYC), summing to 3.2 min.", "BoltzTraP2, band interpolation and Boltzmann transport, 3 runs (8 atoms): from 7 s (11 bands, 276 irreducible k-points) to 28 s (11 bands, 1,958 irreducible k-points) on 4 vCPUs (AMD EPYC), summing to 44 s.", "Together these used 55 vCPU-minutes."]}}